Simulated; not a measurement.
{"formula": "K2CuGa3Se6", "space_group": "C2/c", "property": "relaxed structure and ground state", "method": {"name": "r²SCAN", "program": "dft", "in_general": "The crystal is relaxed with density functional theory in a plane-wave PAW code, using r²SCAN, a meta-GGA functional, with spin. DFT starts from a learned potential's guess (PET-MAD or PET-OMat) where that lies near the starting structure, and from the starting structure too where the guess goes far. A few collinear magnetic orders are tried wherever a moment survives, and the relaxation keeps the starting symmetry unless such an order lowers it. All this is at 0 K, for perfectly ordered crystals, without zero-point energy, spin–orbit coupling, a Hubbard U or long-range dispersion forces."}, "structure": {"cell": {"a": 11.05, "b": 11.085, "c": 20.835, "beta": 97.72}, "sites": [["K", "8f", 0.0865, 0.1928, 0.081], ["K", "8f", 0.1714, 0.4323, 0.4188], ["Cu", "8f", 0.2505, 0.3128, 0.2501], ["Ga", "4e", 0, 0.057, 0.25], ["Ga", "4e", 0, 0.5683, 0.25], ["Ga", "8f", 0.0335, 0.1874, 0.881], ["Ga", "8f", 0.2173, 0.4371, 0.6201], ["Se", "8f", 0.0869, 0.3005, 0.5499], ["Se", "8f", 0.1013, 0.4345, 0.1821], ["Se", "8f", 0.1133, 0.0576, 0.6803], ["Se", "8f", 0.1353, 0.1911, 0.3178], ["Se", "8f", 0.1489, 0.3171, 0.8196], ["Se", "8f", 0.1884, 0.0739, 0.9503]], "relaxed_in": "r²SCAN", "starting_structure": "a measured one from the Crystallography Open Database", "before_relaxation": {"space_group": "C2/c", "cell": {"a": 11.031, "b": 11.05, "c": 20.808, "beta": 97.71}, "sites": [["K", "8f", 0.0847, 0.1906, 0.0797], ["K", "8f", 0.1667, 0.4371, 0.4196], ["Cu", "8f", 0.2499, 0.3129, 0.2504], ["Ga", "4e", 0, 0.0569, 0.25], ["Ga", "4e", 0, 0.5678, 0.25], ["Ga", "8f", 0.0323, 0.1871, 0.8809], ["Ga", "8f", 0.2174, 0.4381, 0.6202], ["Se", "8f", 0.0854, 0.302, 0.5499], ["Se", "8f", 0.101, 0.4343, 0.1808], ["Se", "8f", 0.1129, 0.0582, 0.6795], ["Se", "8f", 0.1355, 0.1903, 0.3184], ["Se", "8f", 0.1479, 0.3168, 0.8204], ["Se", "8f", 0.1862, 0.0725, 0.9505]]}}, "values": {"volume_Å3_per_atom": 26.34, "density_g_per_cm3": 4.33, "formation_energy_eV_per_atom": -0.956, "cohesive_energy_eV_per_atom": 3.4, "band_gap_eV": 1.6, "least_direct_gap_eV": 1.6, "magnetic_order": "none"}, "measured": ["Measured at an unlisted temperature: a = 11.031 Å, b = 11.050 Å, c = 20.808 Å and β = 97.71° (Ma et al., Inorganic Chemistry, 2003; COD 4313156). The relaxed volume is 0.6% larger. In the measured cell, the relaxed fractional coordinates put every atom within 0.08 Å of its measured place."], "notes_on_the_results": {"notes": ["Relaxed K₂CuGa₃Se₆: space group C2/c, 48 atoms in the primitive cell, 26.34 Å³ per atom, 4.33 g/cm³", "Neighbours: K1 and K2 have 7 Se at 3.34 to 3.71 Å [1 more Se at 4.22 to 4.23 Å]. Cu has 4 Se (2 at 2.42 and 2 at 2.43 Å) [CuSe₄ tetrahedron, angles 106 to 115°]. Ga1, Ga2, Ga3 and Ga4 have 4 Se at 2.40 to 2.44 Å [GaSe₄ tetrahedron, angles 104 to 116°]. Se1 and Se6 have 2 Ga at 2.43 to 2.44 Å (107° apart) and 3 K at 3.34 to 3.71 Å. Se2, Se3, Se4 and Se5 have 2 Ga at 2.40 to 2.42 Å, 1 Cu at 2.42 to 2.43 Å and 2 K at 3.35 to 3.45 Å. The shortest Ga–Ga distance is 3.83 Å, Cu–Ga 3.86 Å, K–K 3.90 Å and K–Cu 3.96 Å.", "Formation energy: −0.956 eV per atom, from bcc K (space group Im-3m), fcc Cu (space group Fm-3m), α-Ga (space group Cmce) and trigonal Se (space group P3_121).", "Magnetism: no moments survive from a start with parallel spins.", "Band gap (r²SCAN): 1.60 eV, direct, at Γ."]}, "run_times": {"this_calculation": ["The learned potential PET-MAD, first guess at the structure, which DFT may not use (48 atoms): 14 s on 4 vCPUs (AMD EPYC).", "r²SCAN single point, 2 runs (48 atoms): 23 s (9 k-points, spin-polarised) and 31 s (36 k-points) on 16 vCPUs (AMD EPYC).", "r²SCAN relaxation (48 atoms, 9 k-points, 6 steps): 20 s on 16 vCPUs (AMD EPYC).", "r²SCAN single point with band energies, 2 runs (48 atoms, 9 k-points): 20 s (bands at 13 k-points) and 75 s (bands at 40 k-points) on 16 vCPUs (AMD EPYC).", "Together these used 46 vCPU-minutes."]}}